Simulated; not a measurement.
{"formula": "BaMn2Ge2", "space_group": "I4/mmm", "property": "magnetic moments under pressure", "method": {"name": "r²SCAN, from cells of slightly less and more volume with the shape and atoms relaxed, at 0 K", "program": "dft", "known_error": "In our tests of r²SCAN on three strongly magnetic metals, the net moment's fall with pressure was within 12% of the measured one in two of them, but three times too small in YFe₂, and in 29 crystals whose d ln m/d ln V was 1 or more, another meta-GGA found no magnetic order in half, and typically differed by a factor of two in the rest."}, "notes": ["r²SCAN can give V, Cr or Mn moments that are too large, or that the real metal lacks, and may then make it far too soft. In one test, on ten metals in which a third or more of the atoms were of those elements and had at least 1 μB, three bulk moduli were 24 to 43% below the measured ones, and the rest within 18%.", "The remaining notes are on the crystal's structure and ground state.", "r²SCAN can give a metal moments that are too large, or that the real one lacks, and can choose the wrong order.", "r²SCAN's large moments on Mn made several metals' volumes over 5% too large in our tests."], "structure": {"cell": {"a": 4.472, "c": 10.969}, "sites": [["Ba", "2a", 0, 0, 0], ["Mn", "4d", 0, 0.5, 0.25], ["Ge", "4e", 0, 0, 0.3729]], "relaxed_in": "r²SCAN", "starting_structure": "a calculated one from the Materials Project"}, "values": {"log_moment_slope_with_log_volume": 0.34, "hydrostatic_bulk_modulus_GPa": 57.0}, "ground_state": {"method": "r²SCAN", "program": "dft", "energy_above_hull_meV_per_atom": 0, "magnetic_order": "antiferromagnetic"}, "notes_on_the_results": {"notes": ["With 2% less and more volume (steps of 0.02 in ln V), and the shape and atoms relaxed, in the same magnetic order, the pressure changes by +1.19 and −1.09 GPa, which is a bulk modulus of 57.0 GPa. Each 1% of volume changes a by 0.29% and c by 0.43%.", "The integral of the spin density's size, which is 1.79 μB per atom, changes by −0.71% when squeezed and by +0.67% when stretched, so d ln m/d ln V is 0.34."]}, "run_times": {"this_property": ["r²SCAN relaxation in a fixed cell, 5 runs (5 atoms, 864 k-points, spin-polarised): from 10 s (1 step) to 16 s (3 steps) on 16 vCPUs (AMD EPYC), summing to 67 s."]}}